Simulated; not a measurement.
{"formula": "CuI", "space_group": "F-43m", "property": "sound speeds, the Debye temperature, and rough estimates of the thermal conductivity", "method": {"name": "Christoffel's equation for sound, starting from the crystal as relaxed in MS2", "program": "VASP 6.6.1", "run_in": "MS2", "by_quantity": ["Debye temperature, longitudinal speed of sound, transverse speed of sound: MS2, from the elastic constants"], "in_general": "The elastic constants, from strained cells in the ground state's own method, give the speeds and the Debye temperature. Cahill's model gives the conductivity of a glass, and Slack's formula a rough one for the crystal, with no scattering calculated and the anharmonicity guessed from Poisson's ratio. In our test on 51 measured crystals, with r²SCAN's elastic constants, Slack's was typically off by a factor of 2.6, either way. The ground state's own program gives the stresses. Our own scripts fit the elastic constants to them, and apply the published formulas."}, "structure": {"cell": {"a": 5.971}, "sites": [["Cu", "4a", 0, 0, 0], ["I", "4c", 0.25, 0.25, 0.25]], "relaxed_in": "MS2", "starting_structure": "a measured one from the Crystallography Open Database"}, "values": {"longitudinal_sound_speed_of_a_polycrystal_in_km/s": 3.33, "shear_sound_speed_of_a_polycrystal_in_km/s": 1.65, "Debye_mean_of_the_sound_speeds_in_km/s": 1.83, "highest_sound_speed_in_any_direction_in_km/s": 3.56, "lowest_sound_speed_in_any_direction_in_km/s": 1.26, "acoustic_impedance_of_a_polycrystal_in_MRayl": 19.8, "Debye_temperature_from_the_elastic_constants_in_K": 183, "least_lattice_thermal_conductivity_at_300_K_by_Cahill's_model_in_W/(m_K)": 0.4, "lattice_thermal_conductivity_at_300_K_by_Slack's_formula_in_W/(m_K)": 2.7}, "notes_on_the_results": {"notes": ["Sound, from the elastic constants by VASP's MS2: in a polycrystal 3.33 km/s lengthwise and 1.65 in shear, from a bulk modulus of 44.2 GPa, a shear modulus of 16.2 GPa and a density of 5.94 g/cm³. Its acoustic impedance is 19.8 MRayl.", "The three waves' speeds in km/s are 3.09, 1.98 and 1.98 along a. Over all directions they range from 1.26 to 3.56.", "Debye temperature: 183 K, from a mean speed of 1.83 km/s, which is over the single crystal's directions and weights the slowest waves most.", "Cahill's model gives 0.40 W/(m K) at 300 K for the conductivity that its lattice would have as a glass, which is roughly the least that it could have.", "Slack's formula gives 2.7 W/(m K) at 300 K, for 2 atoms in the primitive cell and a Grüneisen parameter of 2.02, which is only guessed from Poisson's ratio, 0.34. No scattering of phonons was calculated."]}, "run_times": {"this_calculation": ["The learned potential PET-OMat, finite-difference Hessian to precondition DFT's relaxation, 2 runs (2 atoms): 9 s each on 4 vCPUs (AMD EPYC).", "VASP, MS2 relaxation in a fixed cell for the elastic constants, 2 runs (2 atoms, 7×7×7 k-mesh, 3 steps): 2.9 to 7.4 min each on 4 vCPUs (AMD EPYC).", "Together these used 42 vCPU-minutes."]}}